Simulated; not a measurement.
{"fragment": "CH2NH2", "formula": "CH4N", "face": "γ-TiAl(110)", "about": "Part of a network of reactions for the thermal atomic layer deposition of TiAl on itself. The slab was cut from the crystal at rev-vdW-DF2's lattice (a = 2.808, c = 4.064 Å), and is 8.4 Å thick, with its lowest 57% of atoms held and Al outermost. Its indices are those of the usual four-atom cell, whose a is √2 times that one. In rev-vdW-DF2 it had the lowest surface energy, by only 1 to 3%, of 8 endings of 5 low-index faces that aren't polar, each in its smallest cell, at chemical potentials midway between those of the film's equilibria with its two neighbouring solids. In rev-vdW-DF2's tests of this slab with Cl, CO and an adatom, a finer k-mesh than the energies' moved an energy of adsorption by up to 0.02 eV (1.3%), a wider cell (where the site was the same) by 0.02 eV (1.4%), and more held layers by 0.09 eV (6.0%), where the percentages are of those energies' mean size. The film is taken to be this form of the crystal, though it may grow in another, or be amorphous. The clean slab has no moment in rev-vdW-DF2, but r²SCAN+rVV10 has a magnetic state that is 5 meV an atom lower, which isn't used.", "method": "Plane-wave PAW DFT. rev-vdW-DF2 made the structures and vibrations, from starts that learned potentials proposed, and r²SCAN+rVV10, optB88-vdW and RPBE are single points on those structures. optB88-vdW is close kin to rev-vdW-DF2, so their agreement shows little, and RPBE has no dispersion, so it binds large fragments too weakly. A star marks what is adsorbed. Each fragment is alone in its cell on a clean face, where a film that grows is crowded and rough. Energies are electronic, with no zero-point energy unless they say so. The slab is Al48Ti36, with its lowest 48 atoms held, in a cell of 1.37 nm² by 25 Å, with a dipole correction. Its k-mesh is 2×2 shifted for structures and 3×3 for energies, which are extrapolated from a Gaussian smearing of 0.2 eV. Each energy had a search for lower electronic states. rev-vdW-DF2's also tested for a magnet, and the other methods have spin only where it found one. Free molecules and solids were relaxed in rev-vdW-DF2 too, in cells and meshes of their own, and each method has one cutoff for them and the slab. Atoms count as bonded within 1.22 times the sum of their covalent radii plus 0.1 Å, and hollows of different stacking aren't told apart. Wavenumbers are with the slab held still, so by the reduced mass the stretch of a bond to one of its atoms is too low, by up to about half where that atom is much the lighter.", "search": "The learned potential PET-MAD relaxed 40 starts, which were made by docking it at random sites. It then tried 16 changes to the lowest. Another learned potential relaxed 96 more starts. DFT relaxed 3 of the proposed structures.", "known_errors": ["Against 9 binding energies of H, O and small molecules on Ru, Rh and Ir, derived from measurements, the mean absolute error was 0.33 eV (29% of the mean size) in rev-vdW-DF2, 0.49 (43%) in r²SCAN+rVV10, 0.33 (29%) in optB88-vdW and 0.29 (25%) in RPBE. In rev-vdW-DF2, all of them were too strong. RPBE's error is mostly that of NH₃ and two alkanes, which it binds too weakly or not at all. In rev-vdW-DF2, 7 differences between them of over 0.2 eV (0.61 on average) were 25% off, and 100% had the right sign. So rev-vdW-DF2 missed our pass mark (0.2 eV and 25%, with differences under 50% off and 85% right in sign). Trends between faces are barely tested. No measured case had a halogen, a precursor or a large ligand, or was on Mo or a compound.", "A random 75 early fragments were searched again, about three times as hard and from another seed. In rev-vdW-DF2 that found a state over 0.1 eV lower (3% of a mean formation energy) in 6 of them, by at most 0.8 eV. The larger ones among them had had about 50 to 65 starts on PET-MAD, where later ones have 112."], "formation_energy_eV": {"reaction": "CH4(g) + NH3(g) → CH2NH2* + 1.5 H2(g)", "rev-vdW-DF2": 0.61, "r²SCAN+rVV10": 0.7, "optB88-vdW": 0.55, "RPBE": 1.23, "range": "0.68 eV, 88% of their mean size (0.15 eV without RPBE)", "signs": "agree"}, "in_rev-vdW-DF2": {"bonded": "C to 1 Al; N to 1 Al", "bonds_to_the_slab_Å": {"C1–Al(s)": [2.05], "N4–Al(s)": [2.03]}, "own_bonds_Å": {"C1–H2": 1.1, "C1–H3": 1.1, "C1–N4": 1.51, "N4–H5": 1.03, "N4–H6": 1.03}, "bader_charge_e": -0.81, "bader_charges_e": {"C1": -0.34, "H2": 0.0, "H3": -0.0, "N4": -1.2, "H5": 0.37, "H6": 0.36}, "work_function_eV": {"clean": 4.29, "with_it": 3.83}, "largest_move_of_a_slab_atom_Å": 0.2, "poses_and_their_eV_above_it_on_the_structures_mesh": [["C to 1 Al; N to 1 Al", 0.0], ["C to 1 Al and 2 Ti; N to 1 Al", 0.58]], "structure_Å": "C1 0.00 0.00 2.05; H2 -1.06 0.01 2.33; H3 0.57 0.52 2.84; N4 0.43 -1.45 1.98; H5 1.45 -1.50 2.07; H6 0.04 -2.01 2.75; Al(s) 0.14 0.83 0.18; Al(s) 0.11 -2.11 0.08"}, "run_times": ["a search for a fragment's poses with the learned potential PET-MAD (90 atoms): 555 s on 16 vCPUs (Intel Xeon).", "relaxations with a learned potential, and not DFT (90 atoms): 18 s on one shared H100.", "rev-vdW-DF2 relaxation of a slab, 4 runs (84 to 90 atoms): 24 to 163 s each on 16 vCPUs (AMD EPYC, Intel Xeon).", "rev-vdW-DF2 single point on a slab, with a search for lower electronic states, 3 runs (84 to 90 atoms): 22 to 396 s each on 16 vCPUs (AMD EPYC, Intel Xeon).", "r²SCAN+rVV10 single point on a slab, with a search for lower electronic states, 2 runs (84 to 90 atoms): 85 to 148 s each on 16 vCPUs (AMD EPYC).", "optB88-vdW single point on a slab, with a search for lower electronic states, 2 runs (84 to 90 atoms): 35 to 111 s each on 16 vCPUs (AMD EPYC, Intel Xeon).", "RPBE single point on a slab, with a search for lower electronic states, 2 runs (84 to 90 atoms): 26 to 30 s each on 16 vCPUs (AMD EPYC).", "rev-vdW-DF2 force constants of an adsorbate by finite differences in the DFT code (90 atoms): 522 s on 16 vCPUs (AMD EPYC)."]}